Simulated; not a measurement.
{"formula": "Rb2Ti(IO3)6", "space_group": "R-3", "property": "refractive index and optical absorption", "method": {"name": "r²SCAN by independent particles, moved to HSE06's gap, without excitons, local fields, phonons or spin–orbit coupling", "program": "dft", "known_error": "In our tests on 54 crystals with direct gaps over 1.2 eV, it missed the refractive index measured below the gap by 3% on average, while Abbe numbers were about a quarter too high, and absorption near the edge was often only half the measured."}, "notes": ["If p, d or f levels of I form a band edge, spin–orbit coupling mixes them, which can brighten a weak or forbidden transition, though not one that parity forbids.", "The onsets share the error of HSE06's gap. In our tests on 25 oxides of early transition metals to which it gave 2 to 4 eV, HSE06 missed the measured gap, mostly an edge of absorption, by 0.4 eV on average, and was usually too wide.", "Coordinates of k are in the reciprocal axes of the conventional cell.", "The remaining notes are on the crystal's structure and ground state.", "In a wide-gap oxide of Ti, V, Nb, Ta, Mo or W, the gap in r²SCAN is typically 0 to 15% below the measured edge of absorption, by our tests."], "values": {"refractive_index_at_long_wavelengths": 2.01, "electronic_permittivity": 4.05, "refractive_index_at_589_nm": 2.08, "refractive_index_at_589_nm_by_polarisation": {"across c": 2.06, "along c": 2.11}, "birefringence_at_long_wavelengths": 0.053, "birefringence_at_589_nm": 0.048, "abbe_number": 21, "onset_of_direct_absorption_at_1_per_μm_eV": 4.16, "onset_above_band_gap_eV": 0.16, "onset_of_direct_absorption_at_10_per_μm_eV": 4.18, "direct_absorption_at_589_nm_per_μm": 0, "efficiency_of_an_ideal_solar_cell_0.5_μm_thick_by_direct_absorption_percent": 0.0}, "structure": {"cell": {"a": 11.476, "c": 11.471}, "sites": [["Rb", "6c", 0, 0, 0.3316], ["Ti", "3a", 0, 0, 0], ["I", "18f", 0.0194, 0.4035, 0.7761], ["O", "18f", 0.0443, 0.5736, 0.3612], ["O", "18f", 0.0569, 0.1542, 0.1037], ["O", "18f", 0.0634, 0.5408, 0.1235]], "relaxed_in": "r²SCAN", "starting_structure": "a measured one from the Crystallography Open Database"}, "ground_state": {"method": "r²SCAN", "program": "dft", "energy_above_hull_meV_per_atom": 0, "magnetic_order": "none"}, "notes_on_the_results": {"notes": ["Every transition is moved up by 1.01 eV, which makes the least direct gap 4.16 eV, as in HSE06. The band gap in HSE06 is 4.00 eV, and without phonons nothing is absorbed between the two.", "The transition across r²SCAN's least direct gap, at a point near k = (0.33, 0.42, 0.17), is weak: its Kane energy 2|p|²/m is 0.22 eV, as a mean over polarisations (0.34 across c and 0.00 along c). The first transition at that point whose mean Kane energy is 1 eV or more lies 1.34 eV higher. But absorption is strong just above that gap, so the transition across the least direct gap doesn't describe the edge.", "Up to 11 eV, the mean ε₂, smoothed by 0.1 eV, has peaks of 5.0 at 6.5 eV and 2.9 at 9.8 eV."]}, "run_times": {"this_property": ["HSE06 single point with band energies (27 atoms, 3×3×3 k-mesh, bands at 4 k-points): 41 s on 16 vCPUs (AMD EPYC).", "r²SCAN single point with independent-particle optics (27 atoms, 54 k-points, 214 bands, k·p interpolation between the k-points): 91 s on 4 vCPUs (AMD EPYC).", "r²SCAN single point with independent-particle optics (27 atoms, 54 k-points, 1 k-point for the optics, 50 empty bands): 43 s on 4 vCPUs (AMD EPYC).", "Together these used 20 vCPU-minutes."]}}